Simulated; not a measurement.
{"formula": "BaCa2OsO6(O2)", "space_group": "P-1", "property": "effective masses", "method": {"name": "r²SCAN without spin–orbit coupling or phonons, as the bare bands' conductivity masses, averaged over each edge's carriers at 300 K", "program": "The DFT code and BoltzTraP2 26.3.1", "known_error": "We have no test on the edges of a gap that may lie between d levels, whose masses depend strongly on the functional."}, "notes": ["A carrier's mass is the harmonic mean over directions.", "The distance to the next band is the least at one k-point, among the states within 0.1 eV of the edge.", "Spin–orbit coupling on its heavy atoms can change the masses markedly.", "Coordinates of k are in the reciprocal axes of the conventional cell."], "caution": "Some of these results are doubtful; see the notes after them.", "structure": {"cell": {"a": 4.399, "b": 5.203, "c": 7.195, "alpha": 89.67, "beta": 72.29, "gamma": 88.53}, "sites": [["Ba", "1a", 0, 0, 0], ["Ca", "2i", 0.2996, 0.4939, 0.3088], ["Os", "1f", 0.5, 0, 0.5], ["O", "2i", 0.1841, 0.2366, 0.6147], ["O", "2i", 0.2285, 0.7327, 0.606], ["O", "2i", 0.3354, 0.5019, 0.9893], ["O", "2i", 0.3817, 0.0016, 0.2729]], "relaxed_in": "r²SCAN", "starting_structure": "a calculated one from the Alexandria database"}, "values": {"electron_mass_mₑ": 1.0, "electron_masses_by_direction_mₑ": {"at 2° from a": 0.64, "along b": 0.91, "at 2° from the normal to the ab plane": 4.9}, "electron_density_of_states_mass_mₑ": 1.3, "effective_density_of_conduction_states_at_300_K_per_cm3": 3.8e+19, "conduction_bottom_at": "Γ", "distance_to_the_next_conduction_band_eV": 0.34, "hole_mass_mₑ": 2.1, "hole_masses_by_direction_mₑ": {"at 7° from the normal to the ac plane": 1.1, "at 7° from a": 2.1, "at 3° from the normal to the ab plane": 20}, "hole_density_of_states_mass_mₑ": 3.6, "effective_density_of_valence_states_at_300_K_per_cm3": 1.7e+20, "valence_top_at": "zone-boundary point k = (0.5, 0, 0.5)", "distance_to_the_next_valence_band_eV": 0.68}, "ground_state": {"method": "r²SCAN", "program": "dft", "energy_above_hull_meV_per_atom": 29, "magnetic_order": "none"}, "notes_on_the_results": {"notes": ["The gap of these bands, 0.15 eV, is well under HSE06's with spin–orbit coupling, 0.86, but HSE06 can overstate the gaps of such compounds, so either may be the nearer.", "The remaining notes are on the crystal's structure and ground state.", "In r²SCAN, a gap as narrow as this crystal's is often half the real one, or less."]}, "run_times": {"this_property": ["r²SCAN single point with band energies, 5 runs (12 atoms, 144 k-points): from 13 s (bands at 261 k-points) to 18 s (bands at 162 k-points) on 16 vCPUs (Intel Xeon), summing to 76 s.", "BoltzTraP2, band interpolation and Boltzmann transport (12 atoms, 3 bands, 684 irreducible k-points): 9 s on 4 vCPUs (AMD EPYC).", "Together these used 21 vCPU-minutes."]}}